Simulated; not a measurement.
{"formula": "YMgNi2", "space_group": "Amm2", "property": "barrier to an atom's migration", "of": {"atom": "Ni", "mechanism": "interstitial", "path": "the easiest"}, "method": {"name": "r²SCAN in a supercell, on paths from nudged elastic bands in the learned potential PET-MAD", "program": "The DFT code, with UPET 0.3.1 and ASE 3.30 for the paths", "known_error": ""}, "notes": ["The barrier is the least energy, above the lowest form of one isolated interstitial, at which the hops that were found join into an endless path. The energy to make the interstitial, its binding to other defects, and zero-point motion are left out.", "The supercell has 48 atoms and repeats every 9.8 Å, with the crystal's lattice held. The interstitial is neutral, since the crystal is a metal.", "DFT starts each form from the potential's structure, and can relax it into another, so two forms with one energy in DFT may have become the same.", "An element's sites are numbered in the order in which the structure lists them.", "The search follows a limited number of forms and hops, and can miss a lower path.", "Fixed settings of the search for hops, unless a run says otherwise: BFGS relaxes the defect's forms to 0.015 eV/Å or for 150 steps, whichever comes first. Each hop is first relaxed halfway along, in up to 5 of the roomiest ways past the atoms in between. Only hops that may bear on a barrier, and a few more, get a band, by one of those ways. Another way gets one only if its middle lies below that band's top, so a lower way can be missed. A band starts with 5 to 9 images between its ends, and has springs of 1 eV/Å² and the improved tangent. FIRE moves it to 0.3 eV/Å or for 25 steps, and then, with its top image climbing and looser limits for the others, to 0.04 eV/Å or for 80 steps. A band that passes a resting place is split there. A top image that hasn't settled is then moved on its own, by BFGS. A hop is given up if its ends relax to other places, if over 0.12 eV/Å is left on its top image, or if an atom jumps over 2.2 Å between images. In a larger cell BFGS relaxes each form and saddle to 0.01 eV/Å or for 110 steps, with a saddle kept from moving along its unstable mode, or along its band if none is found. It counts as lost there if its fastest atom's distance to one of its 4 nearest neighbours changes by over 0.3 Å. Any band still running 120 minutes into the search is stopped, and so is any relaxation at 180 minutes.", "Fixed settings of the denser bands in PET-MAD: up to 12 hops that still have no saddle, and may decide the easiest path or the barrier that was asked for, get such bands from two starts, and keep the lower. Those have 7 to 35 images between their ends, whatever number the run has set, and springs of 5 eV/Å². FIRE moves them whole for up to 250 steps, and only then do their top images climb, by BFGS. They are given up 220 minutes into the search, and in this potential the search's other two limits on time are 180 minutes longer than usual.", "Fixed settings of DFT's correction of a hop: it takes up to 10 quasi-Newton steps, which start from the potential's force constants and move no atom over 0.2 Å. They end once the next is predicted to change the energy by under 0.02 eV, or 0.06 after the last that is allowed, and that change is added. A saddle whose first forces reach 0.15 eV/Å (rms) is also tested by a step off it, if any step is left."], "caution": "Some of these results are doubtful; see the notes after them.", "structure": {"cell": {"a": 3.828, "b": 3.806, "c": 9.768}, "sites": [["Y", "2a", 0, 0, 0], ["Mg", "2b", 0.5, 0, 0.2898], ["Ni", "2a", 0, 0, 0.7177], ["Ni", "2b", 0.5, 0, 0.5849]], "relaxed_in": "r²SCAN", "starting_structure": "a calculated one from the Alexandria database"}, "values": {"barrier_eV": 0.32, "path_crosses_the_crystal": "along b", "hops_calculated_in_DFT": [{"between": "form A and form C", "atoms_move_by_Å": [1.52, 1.19], "saddle_above_the_lowest_form_eV": 0.32}, {"between": "form A and form A", "atoms_move_by_Å": [1.47, 1.19, 1.19], "saddle_above_the_lowest_form_eV": 0.33}], "energy_above_the_lowest_form_eV": {"form B": 0.0, "form A": 0.05, "form C": 0.06}, "neighbours_of_the_atom_that_moves_farthest": {"at_the_limiting_saddle": "2 Ni at 2.28 to 2.32 Å and 2 Mg at 2.35 Å", "nearest_other_atom_there": "Y at 2.67 Å"}, "by_the_learned_potential_alone": {"barrier_without_size_correction_eV": 0.37, "energies_along_the_limiting_hop_without_size_correction_eV": [0.0, 0.09, 0.26, 0.37, 0.32, 0.24, 0.2], "limiting_hop_bows_by_Å": 0.2}}, "ground_state": {"method": "r²SCAN", "program": "dft", "energy_above_hull_meV_per_atom": 76, "magnetic_order": "none"}, "notes_on_the_results": {"notes": ["The potential's own figures, the hops' lengths and the neighbours at the saddle come from structures that the learned potential PET-MAD relaxed and DFT didn't. The potential was trained on r²SCAN.", "As the potential relaxes it in this supercell, without DFT, the interstitial can rest in several forms. Form A is a pair of Ni atoms 2.34 Å apart, in place of one on a site of Ni1. Form B, which is 0.07 eV higher, is at (0.50, 0.00, 0.86), with 2 Mg at 2.36 Å, 5 Ni at 2.40 to 2.68 Å and 2 Y at 2.57 Å. Form C, which is 0.20 eV higher, is at (0.00, 0.00, 0.38), with 4 Ni at 2.39 to 2.62 Å, 2 Mg at 2.40 Å and 2 Y at 2.50 Å.", "The potential's figures are counted from its own lowest form, which it puts 0.07 eV below the one that is lowest in r²SCAN.", "For the lowest interstitial, the limiting saddle, 1 of the other forms and the other saddle, DFT's energy is that of a structure which the potential relaxed and DFT didn't, since DFT's forces on it were already small.", "The barrier isn't corrected for the strain between the defect and its periodic copies, which is often worth 0.1 eV. The potential's correction, from a cell of 288 atoms (18.2 Å), wasn't applied, since not every form and saddle could be followed into that cell. With the larger cell's energies, the potential's own barrier would go from 0.37 to 0.30 eV. No elastic band was run there, and its forms and saddles were only relaxed again, so one of them may have turned into another.", "On the potential's interstitial and saddle, r²SCAN found forces of 0.04 eV/Å (rms), for which the change from relaxing, under 0.02 eV, was only estimated.", "Of 40 candidate hops, the potential has a finished band for 29. The search dropped 4 of the 40 beforehand, for lying over about 5 eV halfway or for sliding to another resting place. With no correction for the cell's size, it has the limiting hop's top at 0.37 eV. The lowest hops that this calculation left to the potential are one from form B to form B, in which 2 atoms move together, by 2.38 and 2.37 Å, with its top at 0.89 eV; one from form B to form A, in which 2 atoms move together, by 2.52 and 1.19 Å, at 0.89 eV; one from form B to form A, in which 3 atoms move together, by 2.65, 2.37 and 1.19 Å, at 0.90 eV. Those with no finished band include one from form A to form C, in which 3 atoms move, by 3.60, 2.78 and 1.19 Å, whose roughly relaxed middle lies at 1.23 eV.", "By the potential alone, on structures that it relaxed and with its size corrections, joining hops into one network in the ab plane takes 0.46 eV more than its own easiest path.", "Joining hops into one network in all three directions takes 1.14 eV with a size correction, by a calculation that rests partly on structures which only the potential relaxed.", "In the supercell the potential has 0.37 eV for the saddle that limits its own easiest path, and on the same structures, with no atom moved, a second potential, PET-OMat, has 0.34 eV."]}, "run_times": {"this_property": ["The learned potential PET-MAD, relaxations and nudged elastic bands for an interstitial's hops, then single points of the smaller cell in PET-OMat (49 atoms, at least 29 paths, minima and saddles relaxed again with 289 atoms): 43 min on 16 vCPUs (Intel Xeon).", "The learned potential PET-MAD, finite-difference Hessian to precondition DFT's steps, 5 runs (49 atoms): 45 to 68 s each on 4 vCPUs (AMD EPYC), summing to 5.0 min.", "r²SCAN single point, 6 runs (49 atoms, 72 k-points): 48 s to 4.2 min each on 16 vCPUs, summing to 11 min.", "Together these used 15 vCPU-hours."]}}